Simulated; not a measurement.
{"formula": "PdSe2", "space_group": "Cmce", "property": "electric field gradients and quadrupole couplings", "method": {"name": "r²SCAN+rVV10", "program": "dft", "known_error": "In our tests on 74 crystals, 83 quadrupole couplings of various elements lay typically 10% from the measured ones, and within 25% four times in five, though small ones can be far off."}, "notes": ["The gradients are for atoms at rest. Vzz is the tensor's principal value of largest size."], "structure": {"cell": {"a": 3.747, "b": 6.378, "c": 10.608}, "sites": [["Pd", "4a", 0, 0, 0], ["Se", "8f", 0, 0.1661, 0.3763]], "relaxed_in": "r²SCAN+rVV10", "starting_structure": "a calculated one from the Open Quantum Materials Database"}, "values": {"sites": {"Pd": {"Vzz_1e21_V_per_m2": null}, "Se": {"Vzz_1e21_V_per_m2": -3.47, "asymmetry": 0.74, "Vzz_axis": "along b"}}}, "ground_state": {"method": "r²SCAN+rVV10", "program": "dft", "energy_above_hull_meV_per_atom": 26, "magnetic_order": "none"}, "notes_on_the_results": {"notes": ["In 10²¹ V/m², Vzz comes out as +2.51 (asymmetry 0.05) at Pd. That isn't given as a value, since it's what is left of large parts that cancel, on which our codes have disagreed.", "By Löwdin's projections, Se's p orbital along the axis of Vzz holds 1.45 electrons, and the two across it 1.42 each on average. These counts move charge from anions to cations, so they compare only between sites with like neighbours, and to about 0.03 electron. In our tests an imbalance of under 0.2 electron followed the gradient poorly.", "The remaining notes are on the crystal's structure and ground state.", "The crystal lies 26 meV per atom above another structure of this formula, one built by analogy with a form of PtSe₂, in space group P-3m1.", "Another structure of this formula, a measured one (COD 1539273) in space group Pbca, lies 17 meV per atom below the crystal."]}, "run_times": {"this_property": ["r²SCAN+rVV10 single point with electric field gradients, 2 runs (6 atoms): 12 s (1,620 k-points) and 16 s (3,388 k-points) on 16 vCPUs (AMD EPYC).", "r²SCAN+rVV10 single point (6 atoms, 845 k-points): 26 s on 4 vCPUs (AMD EPYC).", "Together these used 9.2 vCPU-minutes."]}}